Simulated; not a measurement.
{"formula": "C14H12N2O", "space_group": "P-1", "property": "band gap", "method": {"name": "HSE06, without phonons or spin–orbit coupling, but for the values that name the coupling", "program": "dft", "known_error": ""}, "structure": {"cell": {"a": 6.824, "b": 9.072, "c": 9.229, "alpha": 84.3, "beta": 78.04, "gamma": 69.56}, "sites": [["C", "2i", -0.0225, 0.3308, 0.141], ["C", "2i", 0.0105, 0.1701, 0.0906], ["C", "2i", 0.1111, 0.6277, 0.7033], ["C", "2i", 0.184, 0.4686, 0.6632], ["C", "2i", 0.1997, 0.2098, 0.1056], ["C", "2i", 0.1981, 0.7002, 0.4553], ["C", "2i", 0.2074, 0.8225, 0.3495], ["C", "2i", 0.2622, 0.4304, 0.5169], ["C", "2i", 0.2757, 0.2208, 0.6537], ["C", "2i", 0.2752, 0.5425, 0.4031], ["C", "2i", 0.2883, 0.7901, 0.2024], ["C", "2i", 0.3342, 0.0496, 0.6811], ["C", "2i", 0.3542, 0.5124, 0.2516], ["C", "2i", 0.3604, 0.6352, 0.1529], ["H", "2i", 0.0151, 0.8352, 0.0203], ["H", "2i", 0.0621, 0.5724, 0.9384], ["H", "2i", 0.0399, 0.908, 0.8258], ["H", "2i", 0.1477, 0.9426, 0.3873], ["H", "2i", 0.2474, -0.0016, 0.6254], ["H", "2i", 0.2736, 0.1602, 0.2007], ["H", "2i", 0.2998, 0.0261, 0.7999], ["H", "2i", 0.3013, 0.232, 0.0053], ["H", "2i", 0.2962, 0.8854, 0.1232], ["H", "2i", 0.4095, 0.3922, 0.2154], ["H", "2i", 0.4197, 0.6142, 0.0359], ["H", "2i", 0.5037, 0.9919, 0.6397], ["O", "2i", 0.3211, 0.2717, 0.5083], ["N", "2i", 0.1191, 0.7388, 0.6003], ["N", "2i", 0.1942, 0.332, 0.7482]], "relaxed_in": "r²SCAN+rVV10", "starting_structure": "a measured one from the Crystallography Open Database"}, "values": {"band_gap_eV": 3.72, "gap_type": "direct", "valence_top_at": "Γ", "conduction_bottom_at": "Γ", "least_direct_gap_eV": 3.72, "band_gap_with_spin_orbit_eV": 3.72}, "ground_state": {"method": "r²SCAN+rVV10", "program": "dft", "energy_above_hull_meV_per_atom": 208, "band_gap_eV": 3.06, "magnetic_order": "none"}, "notes_on_the_results": {"notes": ["Spin–orbit coupling doesn't change the gap in r²SCAN on this structure, and so is taken not to change HSE06's.", "The remaining notes are on the crystal's structure and ground state.", "Its volume ends 9% smaller than in the measured structure from which it began. The calculation leaves out thermal and zero-point expansion."]}, "run_times": {"this_property": ["HSE06 single point with band energies (58 atoms, 12 k-points, bands at 6 k-points): 50 s on 16 vCPUs (Intel Xeon).", "r²SCAN single point, 2 runs (58 atoms): 15 s (24 k-points) and 27 s (90 k-points) on 16 vCPUs (Intel Xeon).", "r²SCAN single point with band energies, 2 runs (58 atoms, 24 k-points): 15 s (bands at 7 k-points) and 40 s (bands at 92 k-points) on 16 vCPUs (Intel Xeon).", "r²SCAN+SOC single point with band energies (58 atoms, 24 k-points, with a search for the band edges over many further k-points): 29 s on 16 vCPUs (Intel Xeon).", "Together these used 47 vCPU-minutes.", "Of these, the runs added for a study of the band edges with spin–orbit coupling (methods run: r²SCAN, r²SCAN+SOC) used 34 vCPU-minutes.", "A calculation may also rest on runs that weren't added for it."]}}